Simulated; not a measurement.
{"formula": "Cu2HgSiS4", "space_group": "Pmn2_1", "property": "large polarons", "method": {"name": "r²SCAN, by Fröhlich's model and Feynman's solution of it, from the band masses, the Born charges and the vibrations at Γ", "program": "dft", "known_error": "In our tests on six simple semiconductors and halides, the electrons' coupling lay within 20% of the value that follows from measurements in five (listed by Devreese, arXiv:cond-mat/0004497) and was half of it in CuCl (whose measured phonon we took from memory), and holes, edges of d or f bands and compounds of Pb, Bi or Po weren't tested."}, "notes": ["Spin–orbit coupling is left out. Where the edge is made of the p, d or f levels of Hg, it can change a mass severalfold, and the other values change with the mass.", "Masses are in electron masses, at the polar phonons' energy from each band edge, and α is the Fröhlich coupling. The model leaves out short-range forces, which can trap a carrier whatever its α.", "The remaining notes are on the crystal's structure and ground state.", "r²SCAN puts Cu's and Ag's filled d levels too high, so such a compound's gap is typically 0.6 to 1.1 eV too narrow, and can close."], "caution": "Some of these results are doubtful; see the notes after them.", "structure": {"cell": {"a": 7.611, "b": 6.447, "c": 6.267}, "sites": [["Cu", "4b", 0.2489, 0.1734, 0], ["Hg", "2a", 0, 0.3479, 0.4949], ["Si", "2a", 0, 0.6812, 0.0056], ["S", "2a", 0, 0.3575, 0.0894], ["S", "2a", 0, 0.7117, 0.6648], ["S", "4b", 0.2228, 0.8407, 0.1362]], "relaxed_in": "r²SCAN", "starting_structure": "a calculated one from the Materials Project"}, "values": {"electron_frohlich_coupling": null, "electron_polaron_binding_meV": null, "electron_polaron_mass_m_e": null, "hole_frohlich_coupling": null, "hole_polaron_binding_meV": null, "hole_polaron_mass_m_e": null, "mean_longitudinal_polar_phonon_meV": null}, "ground_state": {"method": "r²SCAN", "program": "dft", "energy_above_hull_meV_per_atom": 0, "magnetic_order": "none"}, "notes_on_the_results": {"notes": ["A polar vibration is so soft that the coupling depends on small errors in the forces. The lowest polar one lies at 41 cm⁻¹, and its kinetic energy is 90% Hg.", "ε∞ is 8.08 and ε₀ is 12.5, and 1/ε∞ − 1/ε₀, as a mean over directions, is 0.0431. The longitudinal polar modes that screen most lie between 6 and 64 meV. One mean stands for them only roughly. Of all this, only ε∞ counts as a value.", "Electrons, at Γ: the conductivity mass is 0.20, and α uses ⟨√m⟩² = 0.20. Summed over the polar modes, α is 0.53, and with a mean phonon of 22 meV the length √(ħ/2mω) is 29.0 Å. The polaron is bound by 11.7 meV, and its mass is 0.22. None of these numbers for the electrons counts as a value, since they rest on that soft vibration.", "Holes, at Γ: the conductivity mass is 0.72, and α uses ⟨√m⟩² = 0.95. Summed over the polar modes, α is 1.06, and with a mean phonon of 23 meV the length √(ħ/2mω) is 13.2 Å. The polaron is bound by 24.7 meV, and its mass is 1.0. With the band's anisotropy, the coupling is taken to add to the polaron's mass as α = 1.79 would in a round band. By direction and band, the masses run from about 0.25 to 2.3 or more, so one mass stands for them only roughly. None of these numbers for the holes counts as a value, since they rest on that soft vibration, and since in r²SCAN another valley, or a flat stretch of the band, lies within 0.05 eV of their edge, and the model leaves that out.", "With so narrow a calculated gap, ε∞ and a light band's mass can be far off, and the polarons' values with them."]}, "run_times": {"this_property": ["r²SCAN DFPT Γ-point phonons, permittivity and Born charges with their ground state (16 atoms, 120 k-points, 1,200-point k-mesh for the field's response in a reduced basis): 18 min on 16 vCPUs (AMD EPYC).", "r²SCAN single point with band energies (16 atoms, 72 k-points, bands at 56 k-points): 29 s on 16 vCPUs (AMD EPYC).", "r²SCAN single point with band energies, 3 runs (16 atoms, 72 k-points, bands at 4 k-points): 47 to 51 s each on 4 vCPUs (AMD EPYC), summing to 2.4 min.", "Together these used 5.2 vCPU-hours."]}}